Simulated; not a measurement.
{"formula": "BiRh(SeO3)3", "space_group": "P2_12_12_1", "property": "spin–orbit splittings at the band edges", "method": {"name": "r²SCAN with spin–orbit coupling", "program": "dft", "known_error": "In our tests on 11 semiconductors with no atom heavier than tellurium, r²SCAN's split-off energies were typically 5% under the measured ones (in Carrier and Wei, arXiv:cond-mat/0403409), while its gaps are usually too narrow, and its spin splittings have had only one test against measurement (Sakano et al., arXiv:1205.3005)."}, "notes": ["The bands, and so the gap, were made self-consistent with spin–orbit coupling, with no atom moved.", "Coordinates of k are in the reciprocal axes of the conventional cell.", "The remaining notes are on the crystal's structure and ground state.", "In our tests on compounds of Rh, Ir, Pd, Pt or Au with oxygen or a halogen, the gap in r²SCAN was typically 30 to 50% narrower than HSE06's, which may itself be too wide.", "With spin–orbit coupling a gap in r²SCAN is usually too narrow, so it needn't be nearer the real one than the gap without."], "caution": "Some of these results are doubtful; see the notes after them.", "values": {"r²SCAN_gap_without_the_coupling_eV": 1.92, "r²SCAN_gap_with_the_coupling_eV": 1.71, "valence_top_at": "near k = (0, 0, 0.33)", "conduction_bottom_at": "near k = (0.17, 0, 0)", "valence_spin_splitting_meV": 21, "valence_spin_splitting_coefficient_α_eV_Å": 0.15, "conduction_spin_splitting_meV": 150, "conduction_spin_splitting_coefficient_α_eV_Å": 0.69}, "structure": {"cell": {"a": 7.568, "b": 8.69, "c": 12.748}, "sites": [["Bi", "4a", 0.2213, 0.2038, 0.4721], ["Rh", "4a", 0.2478, 0.7761, 0.6722], ["Se", "4a", 0.0655, 0.4499, 0.6784], ["Se", "4a", 0.0693, 0.9033, 0.2253], ["Se", "4a", 0.0887, 0.4054, 0.9555], ["O", "4a", 0.0317, 0.6427, 0.6717], ["O", "4a", 0.0405, 0.0788, 0.1679], ["O", "4a", 0.0419, 0.3947, 0.5483], ["O", "4a", 0.0817, 0.6042, 0.9532], ["O", "4a", 0.1292, 0.3873, 0.0859], ["O", "4a", 0.1382, 0.8868, 0.5465], ["O", "4a", 0.1452, 0.3393, 0.2967], ["O", "4a", 0.1507, 0.9104, 0.7878], ["O", "4a", 0.1748, 0.7947, 0.1325]], "relaxed_in": "r²SCAN", "starting_structure": "a guess, made by putting other elements into another crystal's structure, and relaxing or resizing it with learned potentials"}, "ground_state": {"method": "r²SCAN", "program": "dft", "energy_above_hull_meV_per_atom": 0, "magnetic_order": "none"}, "notes_on_the_results": {"notes": ["r²SCAN's gap with the coupling, 1.71 eV, is well under HSE06's with spin–orbit coupling, 3.06, which can make the spin splittings many times too large.", "Without the coupling, neither edge is a threefold level that lies clear of the other bands, so no split-off energy is given.", "Spins at the valence edge: the band's two branches lie 21 meV apart. The edge lies 0.082 Å⁻¹ from the zone-boundary point k = (0, 0, 0.5), where time reversal makes them meet, and 7.2 meV higher than the band there. Near that point they part by 2αk, with a linear coefficient α of 0.15 eV Å along [0 0 1] and next to nothing across it. The spins keep mostly to one axis, along [0 0 1]. Their component along it makes up 100% of their squared length, with each direction of k weighted by its splitting squared. Rashba's pattern makes up 0% of the spins' squared length, with the same weights.", "Spins at the conduction edge: the band's two branches lie 155 meV apart. The edge lies 0.138 Å⁻¹ from Γ, where time reversal makes them meet, and 61 meV lower than the band there. Near Γ they part by 2αk, with a linear coefficient α of 0.69 eV Å along [1 0 0], 0.19 along [0 1 0], and 0.09 at right angles to both. The spins keep mostly to one axis, along [1 0 0]. Their component along it makes up 95% of their squared length, with each direction of k weighted by its splitting squared. But the spin–orbit field that splits the branches keeps less to one axis than the spins do, since they follow it more fully along some axes than along others. The field's share, which is the largest α² over the sum of α² along α's three principal axes, is 91%, and counts as the overall share. Rashba's pattern makes up 0% of the spins' squared length, with the same weights.", "The remaining notes are on the crystal's structure and ground state.", "The ground state's band edges weren't searched for again with spin–orbit coupling, so its gap with that may be too wide."]}, "run_times": {"this_property": ["r²SCAN+SOC single point with band energies (56 atoms, 18 k-points, with a search for the band edges over many further k-points): 11 min on 16 vCPUs (AMD EPYC)."]}}